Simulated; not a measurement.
{"reaction": "[AsO₂(H₃SiO₄)(OH)]⁻ ⇌ [AsO₃(H₃SiO₄)]²⁻ + H⁺", "what": "Loss of a proton from As(V) with 1 × silicate, at a net charge of −1", "ligand": {"name": "silicate", "as_a_neutral_molecule": "H₄SiO₄", "SMILES_without_its_movable_protons,_and_with_its_donors_numbered": "[O-:1][Si]([O-:2])([O-:3])[O-:4]"}, "about": "An equilibrium in water at 25 °C and infinite dilution, of the sort that decides what wet etches, cleans and polishes dissolve and keep in solution. A complex here has one central atom, and is given in its lowest form found, with whatever number of bound waters that has. Ions and ligands are crossed to fill series, so many of these species would really precipitate, polymerise or react further, or form too slowly to be seen, and none of that is considered.", "series": ["Loss of a proton from M(V) with 1 × silicate, at a net charge of −1", "Loss of a proton from As(V) with 1 × L, at a net charge of −1", "Loss of a proton from As(V) with n × silicate, at a net charge of −1", "Loss of a proton from As(V) with 1 × silicate, at a net charge of q"], "method": {"solvent": "There are two models of the water, both inside a continuum. The fuller one gives each solute 12 explicit outer waters, beyond any that are bound to its centre. The other has no outer waters. The continuum has no hydrogen bonds, and hydrates small or highly charged ions too weakly, so without outer waters a reaction that neutralises charge is often too favourable by many powers of ten.", "structures": "The learned potential OrbMol-v2, with a cheap continuum and corrections from DFT, searched the number of bound waters, the donors, the protons' places, the shape and the conformation. The lowest forms were then relaxed in B3LYP-D4 by PySCF, in C-PCM water with SMD's radii, with def2-SVP on H to F, def2-TZVP on heavier atoms (less the main groups' f functions), and diffuse functions on N, chalcogens and halogens. They were ranked by their free energy in ωB97M-V, the main method, less 8 kJ/mol for each bound water, which is our estimate of its gain from outer waters. The lowest was given outer waters, as were any close second and any likely form with one or two more bound waters, which may last only among outer ones. The lowest of those was then taken, by that method and the potential's vibrations, or by DFT's own where those were in doubt. It's used in every method. The model with no outer waters uses the form from which that cluster was begun, which needn't be its own lowest. Except under its clusters, a species is described below as it is with no outer waters.", "outer_waters": "The learned potential searched about 250 arrangements of the outer waters on that form, and B3LYP-D4 relaxed the whole of the likeliest cluster in which the solute keeps its protons and ligands. Its vibrations are from one-sided differences of DFT's forces, less the potential's estimate of their anharmonic error. A solute X has the chemical potential of X(H₂O)₁₂, less that of (H₂O)₁₂ at a twelfth of the liquid's concentration. One minimum so stands for the liquid's many arrangements. Bound waters may come off as it relaxes, which leaves more than 12 outer ones, and those further ones are subtracted at water's own chemical potential. The solute's conformation isn't searched again among the waters, so it may keep an inner hydrogen bond that they would really open. A free ligand, or an ion with only water's ligands, usually has the mean of two or three independent searches. Any CCSD(T) value with outer waters is ωB97M-V's, plus what CCSD(T) changes in the reaction without them, in which each proton is for this counted as H₃O⁺ less H₂O. There is none if a species has another form among the waters.", "free_energies": "All methods share the terms for nuclear motion: a rigid rotor with B3LYP-D4's unscaled harmonic vibrations, from differences of its forces, with Grimme's free-rotor entropy for modes under about 100 cm⁻¹. Small imaginary wavenumbers, which waters' nearly free turns often give, count as real. The terms include the spin's multiplicity and the symmetry number, which for a complex and its clusters is that of its donors on the nearest ideal polyhedron, halved if it's chiral and its ligand isn't. A linear complex has the whole molecule's, if that is larger. Other forms, conformers and orbital degeneracy aren't counted. Solutes are at 1 mol/L, and water is the pure liquid.", "energies": "Final energies are single points by PySCF, in the def2-TZVPD basis with density fitting, in SMD's continuum of water at 25 °C, with SMD18's radii for Br and I and at least 2 Å for each metal. Elements past Kr have def2's scalar-relativistic core potentials, and there is no other relativity, no spin–orbit coupling and no counterpoise correction. The second continuum is C-PCM, with 1.2 times the van der Waals radii (1.32 Å for H, and at least 2.4 Å for metals) and no surface tensions. The values in a vacuum are on the same structures. There most ions with two or more negative charges don't bind their last electrons, which only the basis holds in. CCSD(T) is a composite estimate of its basis limit in a vacuum, with ωB97M-V's solvation energy added: Hartree–Fock in quadruple zeta, MP2's correlation extrapolated from triple and quadruple zeta (both by PySCF), and Psi4's DLPNO-CCSD(T) less its local MP2 in triple zeta, with its normal cut-offs, but for a tight one on pairs and looser ones on triples. The bases are jun-cc-pV(n+d)Z for H, B to F and Al to Cl, cc-pwCVnZ for the d block, and aug-cc-pwCVnZ less its highest diffuse shell for the heavier p block, with core potentials from Cu on. The d block's outer cores and the heavier p block's d shells are correlated, and other cores are frozen. On 14 small reactions of ours, the local approximation was 0.014 eV (0.6% of their mean size) from canonical CCSD(T) on average, and at most 0.04 eV (3%), and bound every complex a little too weakly.", "water": "With outer waters, a water molecule's chemical potential is the step from (H₂O)₁₂ to (H₂O)₁₃, by the means of about 16 searches of each. Without them, it's that of one molecule in the continuum, at 55.34 mol/L.", "protons": "With outer waters, the proton's chemical potential is calculated, as the step from (H₂O)₁₂ to H⁺(H₂O)₁₂. Without them it isn't calculated: its hydration free energy is −1112.5 kJ/mol, which Tissandier and colleagues derived from measurements (as given by Kelly, Cramer and Truhlar, J. Phys. Chem. B 111, 408).", "properties": "Charges, spins and Wiberg's bond orders are of ωB97M-V's orbitals in SMD, in intrinsic atomic orbitals that are built on the free atoms' Hartree–Fock orbitals. The frontier levels are that calculation's too, where the lowest empty one is often a diffuse state, and the dipole is about the centre of mass.", "tests": "Of 464 species that were searched again with twice the starts, 13 came out over 14 kJ/mol lower with outer waters, which is 2.5 powers of ten in a constant, and 13 as much higher. The largest fall was 25 kJ/mol. Of 925 searches of outer waters on ions that had several, 1 ended over 25 kJ/mol above their middle one, or the lower of two. Such a stray is left out, but wouldn't be noticed in a complex with a ligand, which nearly always has only one. In 189 reactions with no outer waters, ωB97M-V/def2-QZVPPD was 2.9 kJ/mol from the main method on average (4.2% of their free energies' mean size). In 189 reactions with no outer waters, ωB97M-V by Psi4 was 0.9 kJ/mol from the main method on average (1.3% of their free energies' mean size).", "runs": "The runs below include those on rival forms, whose warnings needn't apply to the forms that are used."}, "results": [{"model": "with 12 outer waters", "equation": "[AsO₂(H₃SiO₄)(OH)]⁻ ⇌ [AsO₃(H₃SiO₄)]²⁻ + H⁺", "known_error": "Against 183 pKa values of complexes and oxoacids that were measured, or follow from measured constants, ωB97M-V's values with 12 outer waters were 1.6 powers of ten off on average (26% of their mean size), with a mean error of −0.3. The other methods' average misses were: PBE0-D3(BJ) 2.2, r²SCAN-D4 2.6, CCSD(T) 2.1 (on 81). Between like-charged cases that differ only in the ion or the ligand, the 1548 changes were off by 55% of their measured mean size, and 90% of the 1221 of a power of ten or more had the right sign. Within one oxidation state, the 563 changes were off by 80% of their measured mean size, and 85% of the 362 of a power of ten or more had the right sign. The check of ωB97M-V, whose marks were 2 powers of ten, 50% and 85%, was missed. For the 29 with this case's charges, the mean error was +0.0, with a standard deviation of 1.6. For the 3 with this ion, the mean error was +1.3. For the 2 with this ligand, the mean error was +1.0.", "scatter": "Independent searches of one solute's outer waters scatter by about 6 kJ/mol, which here is a standard deviation of about 1.4 in the value.", "pKa": {"ωB97M-V": 5.9, "PBE0-D3(BJ)": 4.8, "r²SCAN-D4": 4.5, "CCSD(T)": 6.6}, "agreement": "The 4 methods agree in sign, and span 2.1, or 36% of ωB97M-V's value. They share the structures and the model of the water, whose errors aren't in that spread."}, {"model": "with no outer waters", "equation": "[AsO₂(H₃SiO₄)(OH)]⁻ ⇌ [AsO₃(H₃SiO₄)]²⁻ + H⁺", "known_error": "Against 184 pKa values of complexes and oxoacids that were measured, or follow from measured constants, ωB97M-V's values with no outer waters were 3.7 powers of ten off on average (61% of their mean size), with a mean error of −1.6. The other methods' average misses were: PBE0-D3(BJ) 3.7, r²SCAN-D4 3.6, LC-ωPBE-D3(BJ) 3.8, CCSD(T) 4.3 (on 98). Between like-charged cases that differ only in the ion or the ligand, the 1583 changes were off by 91% of their measured mean size, and 87% of the 1256 of a power of ten or more had the right sign. Within one oxidation state, the 564 changes were off by 118% of their measured mean size, and 85% of the 363 of a power of ten or more had the right sign. The check of ωB97M-V, whose marks were 2 powers of ten, 50% and 85%, was missed. For the 29 with this case's charges, the mean error was +2.8, with a standard deviation of 2.9. For the 3 with this ion, the mean error was +4.9. For the 2 with this ligand, the mean error was +2.7.", "pKa": {"ωB97M-V": 10.7, "PBE0-D3(BJ)": 13.4, "r²SCAN-D4": 11.9, "LC-ωPBE-D3(BJ)": 13.5, "CCSD(T)": 13.0}, "agreement": "The 5 methods agree in sign, and span 2.8, or 26% of ωB97M-V's value. They share the structures and the model of the water, whose errors aren't in that spread.", "in_another_continuum": {"ωB97M-V in C-PCM": 13.2}}], "free_energy's_parts_kJ_per_mol": {"ωB97M-V energy in a vacuum": 1784.4, "ωB97M-V SMD solvation": -569.9, "the protons' cited hydration": -1112.5, "B3LYP-D4 nuclear motion, with spin and symmetry": -40.7, "total with no outer waters": 61.3, "ωB97M-V change to the model with outer waters": -27.5, "total with 12 outer waters": 33.8}, "species": [{"species": "[AsO₂(H₃SiO₄)(OH)]⁻", "spin": "singlet", "coordination_number": 4, "shape": "tetrahedral", "bonds_to_the_centre": [{"donor": "O of H₃SiO₄", "B3LYP-D4_lengths_Å": [1.787], "ωB97M-V_bond_orders": [0.65]}, {"donor": "O", "B3LYP-D4_lengths_Å": [1.648, 1.668], "ωB97M-V_bond_orders": [1.15, 1.06]}, {"donor": "OH", "B3LYP-D4_lengths_Å": [1.773], "ωB97M-V_bond_orders": [0.71]}], "ωB97M-V_charges_e": {"As": 2.13, "H₃SiO₄": -0.57, "OH": -0.43, "O, on average": -1.06}, "the_ligands'_movable_protons_are_on": {"O": 3}, "most_positive_proton": {"on": "O", "ωB97M-V_charge_e": 0.427, "B3LYP-D4_bond_length_Å": 0.969}, "ωB97M-V_levels_eV": {"highest filled": -10.446, "lowest empty": 0.557}, "ωB97M-V_dipole_D": 8.05, "ωB97M-V_SMD_solvation_energy_kJ_per_mol": -310.4, "CCSD_T1_diagnostic": 0.0145, "B3LYP-D4_zero_point_energy_kJ_per_mol": 177.0, "symmetry_number": 1, "searched": {"relaxations by the learned potential": 220, "constitutions ranked by DFT": 20, "forms that DFT began to relax": 9}, "other_forms": [{"form": "[As(H₃SiO₄)(OH)₅]⁻", "spin": "singlet", "shape": "octahedral", "donors": {"O of H₃SiO₄": 1, "OH": 5}, "the_ligands'_movable_protons_are_on": {"O": 3}, "free_energy_above_it_with_no_outer_waters_kJ_per_mol": {"ωB97M-V": 35.6, "PBE0-D3(BJ)": 42.9, "r²SCAN-D4": 28.7, "LC-ωPBE-D3(BJ)": 42.3}}], "B3LYP-D4_harmonic_wavenumbers_cm⁻¹": "33 58 171 177 194 218 230 257 265 287 298 322 326 350 378 415 562 655 678 787 818 829 839 900 912 933 943 1031 1133 3242 3738 3802 3809", "B3LYP-D4_atoms_Å": "As 0.000 0.000 0.000; O 0.837 -1.543 -0.332; Si 1.632 -2.557 0.690; O 3.051 -3.065 0.059; O 1.882 -1.778 2.104; O 0.686 -3.884 0.817; O -1.692 -0.455 -0.268; O 0.280 0.331 1.611; O 0.382 1.068 -1.195; H 1.341 -0.944 2.165; H 1.029 -4.664 1.278; H 3.801 -2.450 0.054; H -2.006 -1.033 0.450", "forms_compared_with_outer_waters": {"about": "Each is from its own search, and as DFT left it. Their free energies are by ωB97M-V and the learned potential's vibrations, and are unsure by about 10 kJ/mol. ", "forms": [{"form": "[AsO₂(H₃SiO₄)(OH)]⁻", "spin": "singlet", "shape": "tetrahedral", "donors": {"O of H₃SiO₄": 1, "OH": 1, "O": 2}, "the_ligands'_movable_protons_are_on": {"O": 3}, "free_energy_kJ_per_mol": 0}, {"form": "[As(H₃SiO₄)(OH)₅]⁻", "spin": "singlet", "shape": "octahedral", "donors": {"O of H₃SiO₄": 1, "OH": 5}, "the_ligands'_movable_protons_are_on": {"O": 3}, "free_energy_kJ_per_mol": 39}]}, "its_clusters_with_outer_waters": [{"hydrogen_bonds_given_to_the_outer_waters": 4, "hydrogen_bonds_taken_from_them": 8, "ωB97M-V_charge_on_them_e": -0.11, "B3LYP-D4_bonds_to_the_centre_Å": {"O of H₃SiO₄": [1.758], "O": [1.662, 1.667], "OH": [1.753]}, "ωB97M-V_chemical_potential_less_that_with_no_outer_waters_kJ_per_mol": -15.2}], "the_first_cluster's_B3LYP-D4_atoms_Å": "As 0.000 0.000 0.000; O 1.252 -1.022 0.693; Si 2.225 -2.316 0.453; O 3.330 -2.038 -0.711; O 2.994 -2.606 1.865; O 1.297 -3.573 -0.018; O -0.412 -0.755 -1.528; O -1.271 -0.044 1.078; O 0.675 1.481 -0.336; H 2.414 -2.597 2.686; H 1.698 -4.490 -0.009; H 3.892 -1.212 -0.641; H -0.800 -1.683 -1.379; O 1.569 3.213 -3.889; H 2.047 2.552 -3.329; H 1.436 2.768 -4.740; O 2.495 -5.949 0.072; H 1.952 -6.637 0.485; H 3.205 -5.746 0.733; O -0.495 -0.616 3.622; H -1.320 -0.808 4.093; H -0.771 -0.407 2.691; O 1.386 -2.545 3.962; H 0.918 -3.389 4.052; H 0.674 -1.867 3.818; O 2.677 1.378 -2.157; H 1.962 1.440 -1.468; H 2.473 0.523 -2.606; O -2.639 1.375 -3.173; H -1.929 1.976 -2.835; H -3.301 1.970 -3.555; O -0.661 3.001 -2.184; H -0.225 2.455 -1.483; H 0.048 3.130 -2.853; O -1.234 -3.186 -1.031; H -1.791 -3.022 -0.231; H -0.359 -3.457 -0.670; O 4.337 -5.044 1.892; H 5.227 -4.924 1.528; H 3.956 -4.137 1.941; O -2.648 -2.368 1.176; H -2.148 -1.508 1.169; H -2.370 -2.810 1.993; O 4.619 0.280 -0.578; H 4.003 0.780 -1.174; H 5.484 0.313 -1.012; O 1.938 -1.149 -3.067; H 1.062 -1.042 -2.639; H 2.476 -1.590 -2.379"}, {"species": "[AsO₃(H₃SiO₄)]²⁻", "spin": "singlet", "coordination_number": 4, "shape": "tetrahedral", "bonds_to_the_centre": [{"donor": "O of H₃SiO₄", "B3LYP-D4_lengths_Å": [1.844], "ωB97M-V_bond_orders": [0.56]}, {"donor": "O", "B3LYP-D4_lengths_Å": [1.669, 1.691, 1.691], "ωB97M-V_bond_orders": [1.08, 0.99, 0.98]}], "ωB97M-V_charges_e": {"As": 2.05, "H₃SiO₄": -0.69, "O, on average": -1.12}, "the_ligands'_movable_protons_are_on": {"O": 3}, "most_positive_proton": {"on": "O", "ωB97M-V_charge_e": 0.426, "B3LYP-D4_bond_length_Å": 0.969}, "ωB97M-V_levels_eV": {"highest filled": -9.606, "lowest empty": 0.735}, "ωB97M-V_dipole_D": 8.68, "ωB97M-V_SMD_solvation_energy_kJ_per_mol": -880.3, "CCSD_T1_diagnostic": 0.0155, "B3LYP-D4_zero_point_energy_kJ_per_mol": 149.0, "symmetry_number": 3, "searched": {"relaxations by the learned potential": 220, "constitutions ranked by DFT": 19, "forms that DFT began to relax": 9}, "other_forms": [{"form": "[AsO₂(H₂SiO₄)(OH)]²⁻", "spin": "singlet", "shape": "tetrahedral", "donors": {"O of H₂SiO₄": 1, "OH": 1, "O": 2}, "the_ligands'_movable_protons_are_on": {"O": 2}, "free_energy_above_it_with_no_outer_waters_kJ_per_mol": {"ωB97M-V": 0.4, "PBE0-D3(BJ)": -1.5, "r²SCAN-D4": 0.1, "LC-ωPBE-D3(BJ)": -1.6}}], "B3LYP-D4_harmonic_wavenumbers_cm⁻¹": "52 100 140 201 216 228 270 303 304 310 332 336 396 410 554 658 672 776 786 800 805 848 875 904 936 1086 1128 3321 3350 3809", "B3LYP-D4_atoms_Å": "As 0.000 0.000 0.000; O 0.250 -1.033 1.507; Si -1.085 -1.798 2.079; O -2.186 -0.637 2.460; O -0.801 -2.736 3.383; O -1.616 -2.822 0.911; O -1.167 1.100 0.535; O -0.623 -1.136 -1.086; O 1.506 0.626 -0.356; H -0.688 -2.309 4.246; H -2.038 0.154 1.878; H -1.381 -2.441 0.026", "forms_compared_with_outer_waters": {"about": "Each is from its own search, and as DFT left it. Their free energies are by ωB97M-V and the learned potential's vibrations, and are unsure by about 10 kJ/mol. ", "forms": [{"form": "[AsO₃(H₃SiO₄)]²⁻", "spin": "singlet", "shape": "tetrahedral", "donors": {"O of H₃SiO₄": 1, "O": 3}, "the_ligands'_movable_protons_are_on": {"O": 3}, "free_energy_kJ_per_mol": 0}, {"form": "[AsO₂(H₂SiO₄)(OH)]²⁻", "spin": "singlet", "shape": "tetrahedral", "donors": {"O of H₂SiO₄": 1, "OH": 1, "O": 2}, "the_ligands'_movable_protons_are_on": {"O": 2}, "free_energy_kJ_per_mol": 15}]}, "its_clusters_with_outer_waters": [{"hydrogen_bonds_given_to_the_outer_waters": 2, "hydrogen_bonds_taken_from_them": 10, "ωB97M-V_charge_on_them_e": -0.51, "B3LYP-D4_bonds_to_the_centre_Å": {"O of H₃SiO₄": [1.795], "O": [1.673, 1.687, 1.698]}, "ωB97M-V_chemical_potential_less_that_with_no_outer_waters_kJ_per_mol": -49.8}], "the_first_cluster's_B3LYP-D4_atoms_Å": "As 0.000 0.000 0.000; O 0.819 -1.502 0.546; Si 0.237 -2.792 1.382; O -1.185 -2.309 2.066; O 1.314 -3.311 2.474; O -0.020 -4.049 0.364; O -1.264 0.173 1.121; O -0.547 -0.345 -1.558; O 1.182 1.179 0.107; H 1.835 -2.611 2.964; H -1.384 -1.353 1.839; H -0.398 -3.760 -0.530; O -3.756 0.950 0.586; H -2.824 0.672 0.807; H -4.321 0.400 1.150; O 2.744 -1.397 3.633; H 2.631 -1.331 4.593; H 2.489 -0.500 3.279; O 3.183 0.698 -1.721; H 2.501 0.894 -1.033; H 2.688 0.144 -2.363; O 2.021 1.058 2.732; H 1.129 1.137 3.144; H 1.816 1.100 1.763; O -3.705 -2.947 -1.437; H -3.646 -1.967 -1.567; H -3.728 -3.081 -0.463; O 1.764 -6.153 0.036; H 1.135 -5.408 0.159; H 1.281 -6.932 0.349; O -0.645 1.132 3.554; H -0.847 0.410 4.168; H -0.893 0.779 2.656; O -3.272 -0.261 -1.885; H -3.575 0.197 -1.068; H -2.286 -0.267 -1.791; O -0.991 -3.082 -1.867; H -1.973 -3.135 -1.762; H -0.802 -2.115 -1.786; O -3.552 -3.486 1.300; H -4.252 -3.271 1.934; H -2.736 -3.045 1.641; O 1.421 -0.816 -3.351; H 0.690 -0.655 -2.696; H 1.585 -1.770 -3.307; O -2.092 -5.903 1.019; H -2.762 -5.203 1.160; H -1.292 -5.384 0.801"}], "run_times": ["a search by a learned potential (OrbMol-v2, with a cheap continuum), with single points and forces by B3LYP-D4 in C-PCM water in PySCF, 2 runs (18 to 19 atoms): 301 to 384 s each on 16 vCPUs (AMD EPYC).", "relaxation of the likeliest forms by B3LYP-D4 in C-PCM water, in PySCF, 2 runs (15 to 19 atoms): 407 to 653 s each on 8 vCPUs (AMD EPYC, Intel Xeon).", "a search by a learned potential (OrbMol-v2, with a cheap continuum), with single points by B3LYP-D4 in C-PCM water in PySCF (3 atoms): 18 s on 8 vCPUs (AMD EPYC).", "relaxation of the likeliest forms by B3LYP-D4 in C-PCM water, in PySCF (3 atoms): 17 s on 4 vCPUs (AMD EPYC).", "vibrations by B3LYP-D4 in C-PCM water, in PySCF (3 atoms): 5 s on 4 vCPUs (AMD EPYC).", "def2-TZVPD single points in PySCF, in four functionals in SMD water, and in ωB97M-V also in C-PCM and a vacuum, 9 runs (3 to 19 atoms): 11 to 842 s each on 4 vCPUs (AMD EPYC, Intel Xeon).", "vibrations by B3LYP-D4 in C-PCM water, in PySCF, 4 runs (12 to 19 atoms): 137 to 434 s each on 16 vCPUs (AMD EPYC, Intel Xeon).", "a search of outer waters by a learned potential (OrbMol-v2, with a cheap continuum), 4 runs (48 to 55 atoms): 780 to 1,196 s each on 32 vCPUs (AMD EPYC).", "relaxation with outer waters by B3LYP-D4 in C-PCM water, in PySCF, 4 runs (48 to 55 atoms): 846 to 1,174 s each on 16 vCPUs (AMD EPYC).", "def2-TZVPD single points in PySCF, in three functionals in SMD water, 3 runs (48 to 49 atoms): 1,055 to 1,347 s each on 16 vCPUs (Intel Xeon).", "def2-TZVPD single points in PySCF, in three functionals in SMD water (55 atoms): 758 s on 32 vCPUs (AMD EPYC).", "vibrations with outer waters by B3LYP-D4 in C-PCM water, in PySCF, 4 runs (48 to 49 atoms): 1,299 to 1,963 s each on 32 vCPUs (AMD EPYC, Intel Xeon).", "a search for forms with more bound waters by a learned potential (OrbMol-v2, with a cheap continuum), with single points by B3LYP-D4 in C-PCM water in PySCF (18 atoms): 93 s on 8 vCPUs (Intel Xeon)."]}